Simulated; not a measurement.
{"formula": "SrVTeO6", "space_group": "P-31c", "property": "dielectric response", "method": {"name": "r²SCAN finite displacements for the vibrations and the Born charges, by forces and Berry phases, and HSE06 perturbation theory for the electronic permittivity, at 0 K, in its magnetic order and averaged over that order's domains", "program": "dft", "known_error": "In our tests of this method on magnetic insulators in which HSE06 gave a value, most of them with a U, the electronic permittivity was typically 5% from the measured one (12 crystals, whose mean errors reached 10%), and the static one typically 7% (15, many measured at room temperature, whose mean errors reached 21%)."}, "notes": ["Perturbation theory here doesn't take r²SCAN with spin, so the electronic permittivity is HSE06's, on the same structure.", "The indices and the reflectance, at normal incidence, hold well below the gap and above the vibrations, and the polarisability is by Clausius and Mossotti's relation. A single permittivity is a mean over directions, and the single index and the reflectance follow from the mean electronic permittivity. The principal indices are listed lowest first, and the birefringence is their spread.", "Tensors have x along a and y in the plane of a and b, and a Born tensor is that of the atom at its site's listed position, with a row for each direction of the field.", "The listed frequencies are harmonic, at Γ and transverse, with each degenerate set given once. Stability away from Γ wasn't calculated.", "The values leave out spin–orbit coupling.", "The remaining notes are on the crystal's structure and ground state.", "r²SCAN can choose the wrong magnetic order, or give one to a crystal that really has none."], "caution": "Some of these results are doubtful; see the notes after them.", "structure": {"cell": {"a": 5.165, "c": 10.699}, "sites": [["Sr", "2b", 0, 0, 0], ["V", "2c", "1/3", "2/3", 0.25], ["Te", "2d", "2/3", "1/3", 0.25], ["O", "12i", 0.0004, 0.3881, 0.6487]], "relaxed_in": "r²SCAN", "starting_structure": "a calculated one from the Alexandria database"}, "values": {"static_permittivity": 11.9, "electronic_permittivity": 3.66, "ionic_permittivity": 8.19, "refractive_index": 1.91, "principal_refractive_indices": [1.715, 2.007, 2.007], "birefringence": 0.292, "reflectance_below_the_gap": 0.098, "electronic_polarisability_Å3_per_formula_unit": 13.9, "static_permittivity_tensor": [[14.1, 0, 0], [0, 14.1, 0], [0, 0, 7.31]], "electronic_permittivity_tensor": [[4.03, 0, 0], [0, 4.03, 0], [0, 0, 2.94]], "born_charges_e": [{"site": "Sr", "mean": 2.73, "tensor": [[2.46, 0.07, 0], [-0.07, 2.46, 0], [0, 0, 3.28]]}, {"site": "V", "mean": 4.1, "tensor": [[4.82, 0, 0], [0, 4.82, 0], [0, 0, 2.67]]}, {"site": "Te", "mean": 4.88, "tensor": [[6.08, 0, 0], [0, 6.08, 0], [0, 0, 2.5]]}, {"site": "O", "mean": -1.95, "tensor": [[-2.71, -0.5, 0.62], [-0.4, -1.74, -0.13], [0.41, -0.31, -1.41]]}], "infrared_active_frequencies_cm-1": [102, 122, 139, 166, 196, 262, 281, 336, 412, 493, 568, 571, 636, 684], "permittivity_that_each_adds": [0.02, 1.64, 1.03, 0.0, 0.19, 0.1, 0.05, 3.14, 0.79, 0.61, 0.23, 0.08, 0.25, 0.05], "other_optical_frequencies_cm-1": [66, 102, 164, 182, 213, 268, 273, 289, 292, 339, 421, 497, 577, 577, 639, 641, 690, 690, 690, 724], "highest_polar_longitudinal_frequency_cm-1": 729}, "ground_state": {"method": "r²SCAN", "program": "dft", "energy_above_hull_meV_per_atom": 22, "magnetic_order": "antiferromagnetic"}, "notes_on_the_results": {"notes": ["Of the 8.19 that the ions add to the mean permittivity, 3.14 comes from the vibration at 336 cm⁻¹ (kinetic energy 66% O and 30% V), 1.64 from that at 122 cm⁻¹ (75% Sr and 12% Te) and 1.03 from that at 139 cm⁻¹ (65% Sr and 24% O). The polar vibrations' mean frequency, weighted by what each adds and taken over inverse squares, is 198 cm⁻¹.", "The lowest optical vibration's kinetic energy is 48% Te, 34% O and 18% V, and the highest one's 70% O, 18% V and 13% Te.", "Where the gap without exact exchange is narrow or closed, as it is here, HSE06's electronic permittivity can be far off.", "The structure's symmetry forbids piezoelectricity.", "For comparison, the crystal was relaxed again and calculated wholly in PBEsol, with a U of 2.4 eV on V. Its volume there is 0.4% smaller. Its gap on the k-mesh is then 1.37 eV. That gives a mean electronic permittivity of 4.35 and a static one of 13.0, with the lowest vibration at 65 cm⁻¹. That relaxation, and any run in PBEsol with phonons or Berry phases, count in this record's times, but not in its values.", "The remaining notes are on the crystal's structure and ground state.", "Without a U, the gap in r²SCAN of a compound with moments on an open d shell can be several times too narrow."]}, "run_times": {"this_property": ["r²SCAN finite-difference Γ-point phonons with their ground state (36 atoms, 54 k-points, spin-polarised): 34 min on 16 vCPUs (Intel Xeon).", "r²SCAN single point with Berry-phase polarisation, 28 runs (36 atoms, 140 k-points, spin-polarised): 46 s to 5.3 min each on 16 vCPUs, summing to 93 min.", "HSE06 single point (36 atoms, 20 k-points, spin-polarised): 3.3 min on 16 vCPUs (Intel Xeon).", "HSE06 DFPT permittivity and Born charges with their ground state (36 atoms, 20 k-points, further k-points of its own for the field's response, spin-polarised): 23 min on 32 vCPUs (Intel Xeon).", "PBEsol+U single point, 3 runs (36 atoms, spin-polarised): from 10 s (24 k-points) to 21 s (90 k-points) on 16 vCPUs, summing to 43 s.", "PBEsol+U search for the lowest filling of the orbitals (36 atoms, 6 k-points, spin-polarised, light settings): 3.7 min on 4 vCPUs (Intel Xeon).", "PBEsol+U relaxation (36 atoms, 24 k-points, spin-polarised, 6 steps): 15 s on 16 vCPUs (AMD EPYC).", "PBEsol+U single point with band energies, 2 runs (36 atoms, 90 k-points, spin-polarised): 28 s (bands at 33 k-points) and 59 s (bands at 55 k-points) on 16 vCPUs (AMD EPYC).", "PBEsol+U DFPT Γ-point phonons, permittivity and Born charges with their ground state (36 atoms, 54 k-points, further k-points of its own for the field's response, spin-polarised): 7.5 min on 16 vCPUs (AMD EPYC).", "Together these used 50 vCPU-hours."]}}